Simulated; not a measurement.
{"formula": "CaFe2Ga9", "space_group": "P6/mmm", "property": "altermagnetism and spin splitting", "method": {"name": "r²SCAN", "program": "dft", "known_error": "Its classing of a given order agreed with a second analysis for all 137 antiferromagnets in our tests, so it is as sure as the calculated order and structure."}, "notes": ["The remaining notes are on the crystal's structure and ground state.", "r²SCAN puts the magnetic metals Cr, Fe and Co too low in energy beside many of their compounds, so one that has been made can seem unstable, most of all where that element is among its competing phases.", "r²SCAN can give a metal moments that are too large, or that the real one lacks, and can choose the wrong order."], "values": {"is_altermagnet": false, "largest_spin_moment_within_a_sphere_μB": 1.2}, "structure": {"cell": {"a": 7.97, "c": 3.667}, "sites": [["Ca", "1a", 0, 0, 0], ["Fe", "2c", "1/3", "2/3", 0], ["Ga", "3f", 0.5, 0, 0], ["Ga", "6m", 0.203, 0.406, 0.5]], "relaxed_in": "r²SCAN", "starting_structure": "a calculated one from the Alexandria database"}, "ground_state": {"method": "r²SCAN", "program": "dft", "energy_above_hull_meV_per_atom": 55, "magnetic_order": "antiferromagnetic"}, "notes_on_the_results": {"notes": ["In the calculated order, spins are parallel out to 3.67 Å, and opposed in all of the Fe–Fe pairs at 4.60 Å and in all at 5.88 Å. The real crystal's pattern can be another.", "It isn't an altermagnet, since an inversion takes one spin's atoms to the other's, which makes the two spins' bands the same at every k-point. None of the orders that were searched is one."]}}